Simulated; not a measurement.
{"formula": "BaCuN", "space_group": "C2/c", "property": "relaxed structure and formation energy", "method": {"name": "r²SCAN", "program": "dft", "known_error": "On compounds other than oxides and halides in our tests, it missed measured formation enthalpies by 0.06 eV per atom and volumes by 1.6% on average. Its competing phases and elements may have used any of our builds. Put on one zero, their energies agreed within 0.13 meV per atom in nine of ten, but about one magnetic run in fifty ended in another state."}, "notes": ["A learned potential took the relaxation's first steps, and DFT finished it. No distortion of lower symmetry was looked for, except any that an order of spins or orbitals brings, so the crystal may be unstable against one.", "The hull is built from a list of measured and predicted phases of these elements, in the same method. Most of those were relaxed by a learned potential and then loosely by DFT, which in a few left the potential's cell as it was.", "In our tests the cohesive energies of 22 transition metals missed by 0.4 eV per atom on average, and a compound carries its elements' errors in proportion.", "A label such as Ba1 counts that element's sites, in the structure's order.", "The formation energy is relative to bcc Ba, fcc Cu and N₂ molecules.", "Our list of phases has no other structure of this formula, so none was compared."], "caution": "Some of these results are doubtful; see the notes after them.", "structure": {"cell": {"a": 14.402, "b": 5.574, "c": 9.494, "beta": 102.79}, "sites": [["Ba", "4e", 0, 0.2827, 0.25], ["Ba", "8f", 0.1684, 0.2383, 0.6292], ["Cu", "4c", 0.25, 0.25, 0], ["Cu", "8f", 0.0743, 0.2315, 0.9413], ["N", "4a", 0, 0, 0], ["N", "8f", 0.1587, 0.457, 0.8942]], "relaxed_in": "r²SCAN", "before_relaxation": {"source": "a measured one from the Crystallography Open Database", "space_group": "C2/c", "cell": {"a": 14.462, "b": 5.57, "c": 9.478, "beta": 102.96}, "sites": [["Ba", "4e", 0, 0.2802, 0.25], ["Ba", "8f", 0.169, 0.2363, 0.6288], ["Cu", "4c", 0.25, 0.25, 0], ["Cu", "8f", 0.0734, 0.2349, 0.9394], ["N", "4a", 0, 0, 0], ["N", "8f", 0.1584, 0.461, 0.891]]}}, "values": {"formation_energy_eV_per_atom": -0.489, "energy_above_hull_meV_per_atom": 0, "cohesive_energy_eV_per_atom": 4.06, "band_gap_eV": 0.0, "states_at_fermi_level_per_eV_per_atom": 0.02, "unenhanced_sommerfeld_coefficient_mJ_per_K2_per_mol_of_atoms": 0.06, "density_g_per_cm3": 5.76, "volume_Å3_per_atom": 20.65, "magnetic_order": "none", "dimensions_of_bonding": 3, "is_polar": false, "nearest_neighbours_Å": {"Cu–N": 1.84, "Ba–N": 2.78}, "neighbours": {"Ba1": "4 N (2 at 2.80 and 2 at 2.85 Å) and 6 Cu (2 at 3.30, 2 at 3.35 and 2 at 3.44 Å) [BaN₄ tetrahedron, angles 92 to 123°]", "Ba2": "4 N at 2.78 to 2.99 Å and 7 Cu at 3.29 to 3.56 Å", "Cu1": "2 N at 1.87 Å (180° apart), 2 Cu at 2.47 Å and 6 Ba (2 at 3.31, 2 at 3.41 and 2 at 3.46 Å)", "Cu2": "2 N at 1.84 and 1.87 Å (175° apart), 1 Cu at 2.47 Å and 7 Ba at 3.29 to 3.56 Å", "N1": "2 Cu at 1.84 Å (180° apart) and 4 Ba (2 at 2.80 and 2 at 2.85 Å) [NCu₂Ba₄ octahedron, angles 87 to 93°]", "N2": "2 Cu at 1.87 Å (83° apart) and 4 Ba at 2.78 to 2.99 Å [NCu₂Ba₄ octahedron, angles 81 to 107°]"}, "shortest_distances_of_other_pairs_Å": {"Ba–Ba": 3.75}, "lowest_mixture_of_other_formulas": [{"formula": "Ba6Cu3N5", "space_group": "P4_2mc", "share_of_atoms": 0.667, "formation_energy_eV_per_atom": -0.532, "structure_is_by_analogy": true}, {"formula": "Cu", "share_of_atoms": 0.191}, {"formula": "BaN2", "space_group": "C2/c", "share_of_atoms": 0.143, "formation_energy_eV_per_atom": -0.68, "structure_is_from": "the Materials Project"}], "energy_above_that_mixture_meV_per_atom": -37}, "measured": ["Measured at an unlisted temperature: a = 14.462 Å, b = 5.570 Å, c = 9.478 Å and β = 102.96° (Niewa and DiSalvo, Journal of Alloys and Compounds, 1998; COD 1005050). The relaxed volume is 0.1% smaller. In the measured cell, the relaxed fractional coordinates put every atom within 0.04 Å of its measured place.", "Measured: volume 20.67 Å³/atom (diffraction)."], "notes_on_the_results": {"notes": ["The states at the Fermi level are averaged over about 0.1 eV. Its bands overlap so little that this average may be what gives it most of them, so they and the Sommerfeld coefficient are only rough.", "Through its 4 N, each Ba shares edges with 2 Ba, and corners with 8 Ba (Ba–N–Ba 87 to 180°). That count leaves out Cu.", "The relaxed crystal is itself among the listed phases, one from the Materials Project, and the Materials Project or the COD lists a sample in its space group.", "No lower state came from starting with parallel spins.", "Any gap is under 0.05 eV, as the valence and conduction bands touch or nearly do. They are at most 0.01 eV apart.", "Its bands, in r²SCAN, touch or overlap only slightly, and that functional can close a real gap."]}, "run_times": {"relaxation_and_ground_state": ["r²SCAN single point (18 atoms, 30 k-points, spin-polarised): 22 s on 4 vCPUs (AMD EPYC).", "r²SCAN single point, 4 runs (18 atoms): from 10 s (108 k-points, light settings) to 21 s (288 k-points) on 16 vCPUs (AMD EPYC), summing to 60 s.", "r²SCAN relaxation, 2 runs (18 atoms): 12 s (60 k-points, 5 steps) and 14 s (120 k-points, 3 steps) on 16 vCPUs (AMD EPYC).", "r²SCAN single point with band energies, 3 runs (18 atoms, 162 k-points): from 15 s (bands at 20 k-points) to 23 s (bands at 165 k-points) on 16 vCPUs (AMD EPYC), summing to 53 s.", "Together these used 39 vCPU-minutes."]}}